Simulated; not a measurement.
{"formula": "CaAu4Al8Si", "space_group": "P4mm", "property": "surface energy and work function", "of": {"face": "(0 0 1)", "terminations": ["half a plane of Ca, with Si at 1.19 Å beneath it as cut", "half a plane of Ca, with Au at 1.27 Å beneath it as cut"]}, "method": {"name": "r²SCAN on a slab", "program": "dft", "known_error": "In our r²SCAN tests, work functions were 0.2 eV too low on average and up to 0.7 (37 faces of 16 crystals), and five elements' mean surface energies within 21% of measurement; compounds' are untested."}, "notes": ["The surface stress is rough: in our test on one face of a metal, it went from 0.8 to 1.9 N/m with the mesh and the thickness.", "The cut leaves half of one plane on each side, and a face that ends in a whole plane can have very different values.", "The cut breaks 22.4 Ca–Al (3.45 to 3.48 Å), 11.2 Ca–Au (3.25 Å), 11.2 Ca–Si (3.22 Å) and 5.6 Au–Si (2.46 Å) bonds per nm², for the two new faces together.", "The slab's two sides differ, so its energy and stress are their means, and any pair of numbers is in the order of the terminations.", "The slab is bare and stoichiometric. A learned potential (PET-OMat) chose its cut and starting positions, from which r²SCAN relaxed it, with its middle held. A reconstruction may have been missed, and no other thickness was tried.", "The values leave out spin–orbit coupling."], "values": {"mean_surface_energy_J_per_m2": 1.16, "work_function_eV": [2.97, 2.54], "mean_tensile_surface_stress_averaged_over_directions_N_per_m": 0.0, "outer_atoms_move_out_from_slab_middle_A": [{"Ca": -0.35}, {"Ca": -0.38}]}, "structure": {"cell": {"a": 4.229, "c": 14.501}, "sites": [["Ca", "1a", 0, 0, 0], ["Au", "1a", 0, 0, 0.2881], ["Au", "1a", 0, 0, 0.7046], ["Au", "1b", 0.5, 0.5, 0.4966], ["Au", "1b", 0.5, 0.5, 0.9128], ["Al", "2c", 0.5, 0, 0.1878], ["Al", "2c", 0.5, 0, 0.3927], ["Al", "2c", 0.5, 0, 0.6021], ["Al", "2c", 0.5, 0, 0.809], ["Si", "1b", 0.5, 0.5, 0.0821]], "relaxed_in": "r²SCAN", "starting_structure": "a calculated one, made by putting other elements into a structure from the Materials Project or the Crystallography Open Database and relaxing it with the learned potential PET-OMat", "slab": {"atoms": 28, "thickness_A": 14.5, "surface_cell": {"a": 5.98, "b": 5.98, "gamma": 90.0}}}, "ground_state": {"method": "r²SCAN", "program": "dft", "energy_above_hull_meV_per_atom": 13, "magnetic_order": "none"}, "notes_on_the_results": {"notes": ["Another cut of this face gives 1.19 J/m², as the mean of its two sides.", "The remaining notes are on the crystal's structure and ground state.", "The crystal lies 13 meV per atom above another structure of this formula, one built by analogy with a form of SmAu₄Al₈Si, in space group I4/mmm."]}, "run_times": {"this_property": ["The learned potential PET-OMat, first guess at the structure, which DFT may not use (14 atoms): 9 s on 4 vCPUs (AMD EPYC).", "The learned potential PET-OMat, screening and relaxations of candidate slabs, 3 runs (at most 112 atoms): from 35 s (1 face) to 6.3 min (14 faces) on 16 vCPUs (AMD EPYC), summing to 7.5 min.", "r²SCAN relaxation in a fixed cell, 5 runs (cell with vacuum): from 14 s (14 atoms, 81 k-points, 4 steps) to 3.1 min (42 atoms, 27 k-points, 8 steps) on 16 vCPUs, summing to 9.0 min.", "r²SCAN single point, 9 runs: from 23 s (14 atoms, 845 k-points) to 4.8 min (112 atoms, 21 k-points, cell with vacuum) on 16 vCPUs, summing to 12 min.", "r²SCAN single point (14 atoms, 169 k-points, cell with vacuum): 51 s on 4 vCPUs (Intel Xeon).", "Together these used 7.6 vCPU-hours.", "These runs were for 5 cuts of its faces together."]}}